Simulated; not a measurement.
{"formula": "Co4RhPt", "space_group": "Cmcm", "property": "magnetocrystalline anisotropy and orbital moments", "method": {"name": "r²SCAN with spin–orbit coupling, in the projected form, by second variation, summed by tetrahedra, without the spins' canting", "program": "dft", "known_error": "On 20 ferromagnetic metals in our tests, given their measured structures and orders, it had the measured easy direction for 16 and the anisotropy constant within a factor of two for 10, but another order can reverse its sign. r²SCAN has no unique form for spins that can tilt. On 60 random magnets with small cells, in the DFT code but with smearing, older PAW data and coarser k-meshes, the spin–orbit part in its multicollinear form, which we trust less, differed from the projected form's by a median of 21%, and had the other sign for 6."}, "notes": ["The anisotropy field is 2K/M, the magnetic hardness is √(K/μ₀M²), and the bound on the energy product is for a coercivity as large as that field.", "The anisotropy is for 0 K, and includes the dipolar energy. We haven't tested the orbital moments against measurements.", "An element's sites are numbered as they come in the structure.", "The remaining notes are on the crystal's structure and ground state.", "r²SCAN puts the magnetic metals Cr, Fe and Co too low in energy beside many of their compounds, so one that has been made can seem unstable, most of all where that element is among its competing phases.", "The magnetic orders were compared without spin–orbit coupling, which is strong on Rh, and can change which is lowest.", "r²SCAN can give a metal moments that are too large, or that the real one lacks, and can choose the wrong order."], "caution": "Some of these results are doubtful; see the notes after them.", "structure": {"cell": {"a": 3.703, "b": 11.102, "c": 7.236}, "sites": [["Co", "4a", 0, 0, 0], ["Co", "4c", 0, 0.4989, 0.25], ["Co", "8f", 0, 0.3395, 0.0018], ["Rh", "4c", 0, 0.8392, 0.25], ["Pt", "4c", 0, 0.1624, 0.25]], "relaxed_in": "r²SCAN", "starting_structure": "a calculated one from the Alexandria database"}, "values": {"anisotropy_constant_MJ_per_m3": 0.23, "anisotropy_energy_meV_per_magnetic_atom": 0.027, "easy_axis": "b", "hard_axis": "c", "direction_is_clear_of_the_k_point_error": true, "anisotropy_field_T": 0.4, "magnetic_hardness_parameter": 0.37, "bound_on_the_energy_product_kJ_per_m3": 340, "spin_magnetisation_T": 1.47, "orbital_moments_μB": {"spins along b": {"Co1": 0.082, "Co2": 0.082, "Co3": 0.079, "Rh": 0.05, "Pt": 0.112}, "spins along a": {"Co1": 0.079, "Co2": 0.076, "Co3": 0.079, "Rh": 0.053, "Pt": 0.106}}}, "ground_state": {"method": "r²SCAN", "program": "dft", "energy_above_hull_meV_per_atom": 41, "magnetic_order": "ferromagnetic"}, "notes_on_the_results": {"notes": ["Spin–orbit coupling is added to the collinear state by second variation. In r²SCAN the spin moments within atomic spheres are Co1 2.14, Co2 2.11, Co3 2.16, Rh 0.86, Pt 0.41 μB. The magnetic atoms are taken to be those of Co1, Co2 and Co3.", "The easiest direction is b. Spins along a cost 0.0270 meV per magnetic atom more, and along c, the hardest, 0.0857. The barrier between the first two is K = 0.233 MJ/m³, to within about 0.085 from the k-points and how they are summed.", "In meV per magnetic atom, the energy along a less that along b is made of +0.0271 from spin–orbit coupling in second variation with smearing, +0.0017 from removing the smearing and −0.0018 from the dipolar fields between the atoms (without a sample's shape). Half the change in each element's spin–orbit energy is Co +0.0102, Rh −0.0927, Pt +0.1363. That splits what two elements cause together equally between them, and would add up to the first part if second order were exact. Here the shares add up to +0.0538, which is far from it, so they are at best a rough guide to which element causes the anisotropy.", "Orbital moments are means over a site's atoms, projected on orthogonalised (Löwdin) atomic orbitals, in second variation, and positive where parallel to the atom's spin.", "The elements' parts nearly cancel, so second variation may be far off a self-consistent result.", "The dipolar part is summed over the spin density of the run without spin–orbit coupling. It leaves out each atom's field on itself, taking an atom to be all the points that lie nearest to it.", "In its projected form, r²SCAN sees the spin density only along the direction that is being tested, so a tilt of the spins away from that direction has no exchange field. Symmetry lets the spins cant when they lie along some of these directions. The projected form leaves out the energy of that canting, which can exceed the whole anisotropy, and reverse its sign.", "The finest k-mesh has 8,100 points. The directions' energies are summed on it by tetrahedra, which have no smearing but converge more slowly with the k-mesh. The density, the spin and orbital moments and the elements' shares have a Gaussian smearing of 0.1 eV. The PAW data and the cutoff, of 627 eV, are the defaults of the DFT code."]}, "run_times": {"this_property": ["r²SCAN single point (12 atoms, 300 k-points, spin-polarised): 36 s on 8 vCPUs (Intel Xeon).", "NumPy and SciPy, dipolar sum over the spin density: 6 s on 8 vCPUs (Intel Xeon).", "r²SCAN single point with force-theorem magnetic anisotropy, continued from the converged state, 2 runs (12 atoms, 300 k-points, spin-polarised): 5.3 min (2,400-point k-mesh for the non-self-consistent bands) and 12 min (8,100-point k-mesh for the non-self-consistent bands) on 8 vCPUs (Intel Xeon).", "Together these used 2.4 vCPU-hours."]}}